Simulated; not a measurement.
{"formula": "BaGe4O9", "space_group": "P321", "property": "point defect", "of": {"defect": "Pm on Ba's site"}, "method": {"name": "r²SCAN supercell at one k-point, searched from several starting structures in PBEsol, corrected for its size, and set against HSE06's band edges, with the 4f electrons of Pm held in the core, as many as Pm³⁺ has", "program": "VASP 6.6.1, with our DFT code for the band edges and the permittivity, and pydefect 0.10.1 for the correction", "known_error": "This sort of defect wasn't checked systematically, but donors' levels deeper than 0.1 eV were 0.4 eV from measured ones on average, and anion vacancies' 0.6 eV; any level at which the 4f shell of Pm gains or loses an electron is missing, and so is any charge that needs one; formation energies were 0.5 eV off for Schottky and Frenkel pairs, nearly all in halides, and a like calculation of neutral oxygen vacancies was 0.8 eV off."}, "notes": ["Charges from +1 to −1 were calculated, in a supercell of 84 atoms whose images lie 9.5 Å apart. There, at one mean-value k-point, away from Γ, VASP relaxed 13 defect structures with PBEsol, and then, with r²SCAN, the best at each charge that the defect held. A relaxation stops, often at its first step in the second functional, once it is predicted to gain under 4 meV more in the first or 8 meV in the second, and that gain is counted. One that runs out of steps may have up to 50 meV left. The size correction (after Kumagai and Oba) uses a static permittivity of 9.8 to 12.0 by axis.", "Only the nearest neighbours are listed, so longer bonds may be left out.", "The remaining notes are on the crystal's structure and ground state.", "The gap in r²SCAN is typically 20 to 30% too narrow, by our tests."], "caution": "Some of these results are doubtful; see the notes after them.", "values": {"stable_charges": null, "transition_levels": null}, "structure": {"cell": {"a": 11.649, "c": 4.755}, "sites": [["Ba", "3e", 0.332, 0, 0], ["Ge", "1a", 0, 0, 0], ["Ge", "2d", "1/3", "2/3", 0.1011], ["Ge", "3f", 0.821, 0, 0.5], ["Ge", "6g", 0.1498, 0.6625, 0.5916], ["O", "3f", 0.5179, 0, 0.5], ["O", "6g", 0.0636, 0.1518, 0.2352], ["O", "6g", 0.1115, 0.7868, 0.6916], ["O", "6g", 0.182, 0.5885, 0.8752], ["O", "6g", 0.2502, 0.5137, 0.3256]], "relaxed_in": "r²SCAN", "starting_structure": "a calculated one from the Materials Project"}, "ground_state": {"method": "r²SCAN", "program": "our DFT code", "energy_above_hull_meV_per_atom": 0, "magnetic_order": "none"}, "notes_on_the_results": {"notes": ["The perfect crystal gains by a distortion that a defect or a carrier set off in another calculation, so it is probably unstable at 0 K, and these numbers are for the undistorted form.", "The band edges are HSE06's, by our DFT code, 5.2 eV apart. Aligned by the mean electrostatic potential, HSE06's valence-band top lies 0.82 eV below r²SCAN's, and its conduction-band bottom 0.34 eV above r²SCAN's, whose gap is 4.04 eV with the supercell's settings. Unless it is said below, a deep level stays put while those edges move, so its depth changes by that edge's shift.", "The defect's levels aren't settled, since at a charge of −1 the whole cell rearranged. Started from the same rearrangement, the perfect supercell gains nothing that matters in PBEsol, so the rearrangement is the defect's own, and reaches too far for this cell.", "The study goes on without counting those runs of the defect, so none of the numbers below is settled. That leaves no calculated state at a charge of −1, though one there may be stable. It may lie far lower, so any formation energy below may be far too high, and any charge beyond those that were calculated is a guess. As the Fermi level rises through the gap, the defect's charge goes from +1 to 0. (+1/0) lies 4.46 eV above the valence-band top and 0.73 eV below the conduction-band bottom: its electron traps itself on and around one Ge (one with 4 O neighbours). That comes from the closed shell's own orbital, counted from the band edge, which avoids the self-interaction that spreads such a carrier. This level moves with that edge, so HSE06's shift is no part of its depth. In our tests an electron that spreads this far over its neighbours came out up to 1 eV deeper than in HSE06, where that charge often wasn't stable.", "At a charge of +1, it has 10 O at 2.48 to 3.42 Å, where Ba had 10 O at 2.73 to 3.22 Å. At a charge of 0 the defect has the trapped electron. 33% of its orbital is on one Ge, with 48% in all on four O nearby. The Ge's 4 bonds to O, of 1.76 to 1.83 Å, lengthen by between 0.04 and 0.30 Å. The Ge moves 0.22 Å relative to those neighbours.", "Formation energy, not settled: 0.27 eV with the Fermi level in mid-gap (−2.33 eV at the valence-band top and 2.13 eV at the conduction-band bottom), under the conditions of growth that favour the defect most, with chemical potentials, counted from the elements at 0 K, of −5.77 eV for Pm and −4.82 eV for Ba, in equilibrium with elemental Ge, solid GeO₂ from the Materials Project and solid Pm₂Ge₂O₇ (structure by analogy). Where the energy is below zero, the defect would form until it had moved the Fermi level.", "At a charge of 0 the defect can capture a hole from the valence-band top, which frees 4.46 eV. Its luminescence isn't settled, since its levels aren't, so these numbers are only for information. The atoms then move, by 4.0 amu^½ Å in mass-weighted distance, and give 2.19 eV to phonons, so the emission peaks at 2.28 eV. Of that relaxation, 0.36 eV is the correction for the cell's size, mostly for the ions' polarisation beyond it. The motion and its forces are only those within the cell. By the forces that set off that motion, the phonons' mean energy is 55 meV, and so the Huang–Rhys factor is 39. That makes the band 0.82 eV wide at half its height in the cold, and 0.92 eV at 300 K. The two states' parabolas cross 0.59 eV up, which is the classical barrier to capture without light. Any error in HSE06's gap passes into these energies.", "At a charge of −1 at least one starting structure didn't settle, or rearranged the whole cell, and is left out. The 4f electrons of Pm are held in the core, so any band edge, level or trapping that they would bring is left out. At a charge of −1 the extra electrons spread widely from each of the search's usual starting structures that settled in PBEsol, whose conduction band lies too low. So four distorted starting structures were relaxed again at a k-point where that band lies 0.79 eV higher. The lowest structure that kept those electrons localised is the best at that charge back at the usual k-point, but its distortion reaches too far for this cell. A DX centre isn't ruled out.", "These further numbers aren't settled. A state at a charge of −1 isn't counted, since the whole cell rearranged. If it is counted, then by r²SCAN's own states, at +1 and −1, without the trapped one, (+1/−1) lies 0.89 eV below the conduction-band bottom."]}, "run_times": {"this_property": ["Our DFT code, r²SCAN single point (42 atoms, 20 k-points): 28 s on 4 vCPUs (Intel Xeon 6975P-C).", "Our DFT code, HSE06 single point with band energies (42 atoms, 16 k-points, bands at 3 k-points): 3.6 min on 16 vCPUs (AMD EPYC).", "Our DFT code, r²SCAN single point with band energies (42 atoms, 45 k-points, bands at 4 k-points): 58 s on 4 vCPUs (Intel Xeon 6975P-C).", "Our DFT code, r²SCAN DFPT Γ-point phonons, permittivity and Born charges with their ground state (42 atoms, 20 k-points, further k-points of its own for the field's response): 2.7 min on 16 vCPUs (AMD EPYC).", "pydefect, finite-size charge corrections, 19 runs: 2 to 3 s each on 4 vCPUs, summing to 45 s.", "Its runs, timed or not, include those on the perfect crystal, and any on an element, but not those behind its hull of competing phases."]}}